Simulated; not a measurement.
{"formula": "RuS2", "space_group": "Pa-3", "property": "relaxed structure and ground state", "method": {"name": "rev-vdW-DF2", "program": "VASP 6.6.1", "in_general": "The crystal is relaxed with density functional theory in VASP, a plane-wave PAW code, using rev-vdW-DF2, a nonlocal van der Waals functional, with spin. DFT starts from a learned potential's guess (PET-MAD or PET-OMat) where that lies near the starting structure, and from the starting structure too where the guess goes far. A few collinear magnetic orders are tried wherever a moment survives, and the relaxation keeps the starting symmetry unless such an order lowers it. All this is at 0 K, for perfectly ordered crystals, without zero-point energy, spin–orbit coupling or a Hubbard U. VASP gives the energies, forces and stresses, and our own optimiser moves the atoms and the cell, with the stress corrected for the finite cutoff."}, "structure": {"cell": {"a": 5.635}, "sites": [["Ru", "4a", 0, 0, 0], ["S", "8c", 0.386, 0.386, 0.386]], "relaxed_in": "rev-vdW-DF2", "starting_structure": "a measured one from the Crystallography Open Database", "before_relaxation": {"space_group": "Pa-3", "cell": {"a": 5.611}, "sites": [["Ru", "4a", 0, 0, 0], ["S", "8c", 0.3883, 0.3883, 0.3883]]}}, "values": {"volume_Å3_per_atom": 14.91, "density_g_per_cm3": 6.13, "formation_energy_eV_per_atom": -0.662, "band_gap_eV": 0.5, "least_direct_gap_eV": 0.76, "magnetic_order": "none"}, "measured": ["Measured at an unlisted temperature: a = 5.611 Å (Lutz et al., Acta Crystallographica C, 1990; COD 9016356). The relaxed volume is 1.3% larger. In the measured cell, the relaxed fractional coordinates put every atom within 0.03 Å of its measured place."], "notes_on_the_results": {"notes": ["Relaxed RuS₂: space group Pa-3, 12 atoms in the primitive cell, 14.91 Å³ per atom, 6.13 g/cm³", "Neighbours: Ru has 6 S at 2.36 Å [RuS₆ octahedron, angles 86 to 94°]. S has 1 S at 2.23 Å and 3 Ru at 2.36 Å. The shortest Ru–Ru distance is 3.98 Å.", "Formation energy: −0.662 eV per atom, from hcp Ru (space group P6_3/mmc) and orthorhombic S₈ (space group Fddd).", "Magnetism: no moments survive from a start with parallel spins.", "Band gap (rev-vdW-DF2): 0.50 eV, indirect, from a point near k = (0.45, 0, 0) to Γ. The least direct gap is 0.76 eV, at Γ. Here k is in the reciprocal axes of the conventional cell."]}, "run_times": {"this_calculation": ["VASP, rev-vdW-DF2 single point, 3 runs (12 atoms): from 28 s (108 k-points) to 33 s (128 k-points) on 16 vCPUs, summing to 91 s.", "The learned potential PET-OMat, finite-difference Hessian to precondition DFT's relaxation (12 atoms): 10 s on 4 vCPUs (AMD EPYC).", "VASP, rev-vdW-DF2 relaxation (12 atoms, 54 k-points, 4 steps): 69 s on 16 vCPUs (AMD EPYC).", "VASP, rev-vdW-DF2 single point with band energies (12 atoms, 108 k-points, bands at 79 k-points): 70 s on 16 vCPUs (AMD EPYC).", "Together these used 62 vCPU-minutes."]}}